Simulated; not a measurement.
{"formula": "YAl7N8", "space_group": "Cm", "property": "relaxed structure and formation energy", "method": {"name": "r²SCAN", "program": "dft", "known_error": "On compounds other than oxides and halides in our tests, it missed measured formation enthalpies by 0.06 eV per atom and volumes by 1.6% on average. Its competing phases and elements may have used one too. Put on one zero, their energies agreed within 0.13 meV per atom in nine of ten, but about one magnetic run in fifty ended in another state."}, "notes": ["A learned potential took the relaxation's first steps, and DFT finished it. No distortion of lower symmetry was looked for, except any that an order of spins or orbitals brings, so the crystal may be unstable against one.", "The hull is built from a list of measured and predicted phases of these elements, in the same method. Most of those were relaxed by a learned potential and then loosely by DFT, which in a few left the potential's cell as it was.", "In our tests the cohesive energies of 22 transition metals missed by 0.4 eV per atom on average, and a compound carries its elements' errors in proportion.", "A label such as Al1 counts that element's sites, in the structure's order.", "The formation energy is relative to hcp Y (ferromagnetic in r²SCAN, unlike the real metal; the moments lower that metal by about 40 meV per Y atom), fcc Al and N₂ molecules.", "Our list of phases has no other structure of this formula, so none was compared.", "The gap in r²SCAN is typically 20 to 30% too narrow, by our tests."], "caution": "Some of these results are doubtful; see the notes after them.", "structure": {"cell": {"a": 10.182, "b": 6.377, "c": 7.505, "beta": 132.21}, "sites": [["Y", "2a", 0, 0, 0], ["Al", "2a", 0.0957, 0, 0.6747], ["Al", "2a", 0.5066, 0, 0.017], ["Al", "2a", 0.5782, 0, 0.6701], ["Al", "4b", 0.2526, 0.2555, 0.5069], ["Al", "4b", 0.3453, 0.2474, 0.1841], ["N", "2a", 0.219, 0, 0.0078], ["N", "2a", 0.285, 0, 0.6752], ["N", "2a", 0.7011, 0, 0.0124], ["N", "2a", 0.7467, 0, 0.6391], ["N", "4b", 0.0348, 0.2706, 0.1953], ["N", "4b", 0.4445, 0.2547, 0.5126]], "relaxed_in": "r²SCAN", "before_relaxation": {"source": "an ordered model of a disordered alloy, made by putting other elements into a structure from the Materials Project or the Crystallography Open Database and relaxing it with the learned potential PET-OMat", "space_group": "Cm", "cell": {"a": 10.248, "b": 6.417, "c": 7.561, "beta": 132.2}, "sites": [["Y", "2a", 0, 0, 0], ["Al", "2a", 0.0958, 0, 0.6748], ["Al", "2a", 0.5059, 0, 0.0173], ["Al", "2a", 0.5781, 0, 0.6712], ["Al", "4b", 0.2519, 0.2553, 0.507], ["Al", "4b", 0.345, 0.2477, 0.1846], ["N", "2a", 0.2187, 0, 0.0079], ["N", "2a", 0.2851, 0, 0.6756], ["N", "2a", 0.7002, 0, 0.0128], ["N", "2a", 0.7465, 0, 0.6403], ["N", "4b", 0.0343, 0.2694, 0.195], ["N", "4b", 0.4441, 0.2551, 0.5131]]}}, "values": {"formation_energy_eV_per_atom": -1.52, "energy_above_hull_meV_per_atom": 152, "cohesive_energy_eV_per_atom": 5.74, "band_gap_eV": 3.78, "density_g_per_cm3": 3.59, "volume_Å3_per_atom": 11.28, "magnetic_order": "none", "dimensions_of_bonding": 3, "is_polar": true, "nearest_neighbours_Å": {"Al–N": 1.85, "Y–N": 2.13}, "neighbours": {"Y": "4 N (2 at 2.13, 1 at 2.14 and 1 at 2.19 Å) and 12 Al at 3.15 to 3.25 Å [YN₄ tetrahedron]", "Al1 and Al3": "4 N at 1.88 to 1.96 Å, 11 Al at 3.08 to 3.28 Å and 1 Y at 3.18 to 3.21 Å [AlN₄ tetrahedron, angles 103 to 115°]", "Al2 and Al5": "4 N at 1.87 to 2.00 Å, 10 Al at 3.09 to 3.28 Å and 2 Y at 3.15 to 3.20 Å [AlN₄ tetrahedron, angles 100 to 116°]", "Al4": "4 N at 1.85 to 1.95 Å, 10 Al at 3.08 to 3.27 Å and 1 Y at 3.15 Å [AlN₄ tetrahedron, angles 101 to 114°; 1 more Y at 3.25 Å]", "N1": "3 Al at 1.90 Å and 1 Y at 2.19 Å", "N2 and N6": "4 Al at 1.93 to 1.97 Å", "N3": "4 Al (1 at 1.96, 2 at 1.97 and 1 at 2.00 Å)", "N4 and N5": "3 Al at 1.85 to 1.88 Å and 1 Y at 2.13 to 2.14 Å"}, "lowest_mixture_of_other_formulas": [{"formula": "AlN", "space_group": "P6_3mc", "share_of_atoms": 0.875, "formation_energy_eV_per_atom": -1.631, "structure_is_from": "the Materials Project"}, {"formula": "YN", "space_group": "Fm-3m", "share_of_atoms": 0.125, "formation_energy_eV_per_atom": -1.959, "structure_is_from": "the Materials Project"}], "energy_above_that_mixture_meV_per_atom": 152}, "notes_on_the_results": {"notes": ["Through its 4 N, Y shares corners with 12 Al. Through their 4 N, Al1 and Al3 each share corners with 1 Y and 11 Al (Al–N–Al 105 to 117°). Through their 4 N, Al2, Al4 and Al5 each share corners with 2 Y and 10 Al (Al–N–Al 105 to 117°).", "No moments survive from a start with parallel spins.", "Whether the band gap is direct is left open, since the calculated cell is nearly 4 copies of a smaller one, whose bands it folds together."]}, "run_times": {"relaxation_and_ground_state": ["The learned potential PET-MAD, first guess at the structure, which DFT may not use (16 atoms): 13 s on 4 vCPUs (Intel Xeon).", "r²SCAN single point (16 atoms, 45 k-points, spin-polarised): 14 s on 4 vCPUs (AMD EPYC).", "r²SCAN single point (16 atoms, 6×6×6 k-mesh): 6 s on 16 vCPUs (AMD EPYC).", "r²SCAN relaxation (16 atoms, 45 k-points, 4 steps): 12 s on 4 vCPUs (AMD EPYC).", "r²SCAN single point with band energies (16 atoms, 45 k-points, bands at 116 k-points): 7 s on 16 vCPUs (AMD EPYC).", "r²SCAN single point with band energies (16 atoms, 45 k-points, bands at 27 k-points): 10 s on 4 vCPUs (AMD EPYC).", "Together these used 6.7 vCPU-minutes."]}}